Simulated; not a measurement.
{"formula": "Na2AgF4", "space_group": "P2_1/c", "property": "magnetic ordering temperature, exchange couplings and magnons", "method": {"name": "r²SCAN fit to collinear orders' energies, with a classical Monte Carlo", "program": "The DFT code and UppASD 6.0.2", "known_error": "Our tests had too few crystals with such spins to give its error."}, "notes": ["These values belong to the calculated collinear order, which may well not be the real one, and another order would have others.", "The couplings are from the energies of collinear orders, with the relaxed crystal held. 13 runs were made, in cells of up to 28 atoms. The k-meshes have 28 to 56 points.", "The model leaves out anisotropy, which can hold a collinear order against a small gain.", "The Curie–Weiss temperature is much rougher than an ordering temperature, and can have the wrong sign where couplings compete.", "A coupling's neighbours are the number of such pairs that an atom of its first site has, on average.", "With the same couplings, quantum spins S would have mean-field and Curie–Weiss temperatures (S + 1)/S times as large as these classical ones.", "The remaining notes are on the crystal's structure and ground state.", "r²SCAN can choose the wrong magnetic order, or give one to a crystal that really has none."], "caution": "The crystal's structure or ground state is in some doubt; see the notes after the results.", "structure": {"cell": {"a": 3.305, "b": 10.306, "c": 6.121, "beta": 114.6}, "sites": [["Na", "4e", 0.257, 0.1496, 0.5343], ["Ag", "2a", 0, 0, 0], ["F", "4e", 0.0243, 0.6716, 0.6857], ["F", "4e", 0.4277, 0.5607, 0.2053]], "relaxed_in": "r²SCAN", "starting_structure": "a calculated one from the Materials Project"}, "values": {"neel_temperature_K": 2.3, "mean_field_temperature_K": 4.3, "curie_weiss_temperature_K": -3.7, "model_keeps_the_order": false, "magnon_bandwidth_meV": null, "mean_spins_with_what_they_induce_μB": {"Ag": 1.0}, "chief_couplings": [{"pair": "Ag–Ag", "distance_Å": 3.31, "neighbours": 2, "spins": "opposed", "J_meV": -0.38}, {"pair": "Ag–Ag", "distance_Å": 5.62, "neighbours": 2, "spins": "opposed", "J_meV": -0.04}, {"pair": "Ag–Ag", "distance_Å": 5.99, "neighbours": 4, "spins": "parallel", "J_meV": 0.07}, {"pair": "Ag–Ag", "distance_Å": 6.12, "neighbours": 2, "spins": "parallel", "J_meV": -0.1}, {"pair": "Ag–Ag", "distance_Å": 6.2, "neighbours": 4, "spins": "opposed", "J_meV": -0.05}]}, "ground_state": {"method": "r²SCAN", "program": "dft", "energy_above_hull_meV_per_atom": 0, "magnetic_order": "antiferromagnetic"}, "notes_on_the_results": {"notes": ["They are fitted to E = −Σ J e·e over pairs of unit vectors, so a positive J favours parallel spins. There are 5 couplings, out to 6.2 Å, which take in those of longer bonds. The fit misses the energies by 0.00 meV per spin, where those energies span 1.1 meV per spin. Divalent silver is like divalent copper, for which KCuF₃ came out over four times too warm, and it has hardly been tested here.", "All of one atom's couplings add up to: Ag +1.11 meV. In such a sum each counts as positive where it favours this order. In the model, parallel spins lie 1.0 meV per spin above this order, with the structure held.", "Cooled in UppASD, the model ends in a spiral or canted state, under 0.01 meV per spin below this order. That gain is 0.8% of the cooled state's energy. In that state the Ag–Ag pairs at 5.99 Å that are parallel in this order have a mean cosine of +0.84, and the Ag–Ag pairs at 6.12 Å that are parallel in this order have a mean cosine of +0.42.", "In a classical Monte Carlo (UppASD) the cooled state orders at 2.3 K, against 4.3 K in mean field. That state isn't the collinear order that was calculated, but is nearly level with it and has no net moment either, so its temperatures are taken for the crystal's.", "The remaining notes are on the crystal's structure and ground state.", "Without a U, the gap in r²SCAN of a compound with moments on an open d shell can be several times too narrow."]}, "run_times": {"this_property": ["r²SCAN single point, 11 runs (28 atoms, spin-polarised): from 8 s to 22 s (both of those: 36 k-points) on 16 vCPUs (AMD EPYC), summing to 2.3 min.", "r²SCAN single point, 2 runs (14 atoms, 56 k-points, spin-polarised): 18 s each on 4 vCPUs (AMD EPYC).", "UppASD, classical Heisenberg Monte Carlo temperature scan with the model's ground state (4 spins and 28 couplings per cell, supercells of some thousands of spins): 43 s on 16 vCPUs (AMD EPYC).", "Together these used 51 vCPU-minutes."]}}